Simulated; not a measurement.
{"material": "amorphous Sc₂O₃ on SiGe₃", "family": "amorphous insulators on silicon, germanium and other cubic channels", "design": {"channel": "SiGe3", "host": "Sc", "guest": null, "share": 0.5, "nitrogen": 0}, "what": "one periodic stack of amorphous Sc₂O₃ and SiGe₃(001), with two interfaces", "formula": "Sc50Ge64O91Si24", "method": "A stack is periodic, with two abrupt interfaces on SiGe₃(001), and has no native oxide, interlayer, hydrogen or fixed charge. The insulator has just enough extra anions to take the electrons of the faces' cut bonds. The channel is an unstrained, ordered cell of eight atoms, and not a random alloy. The insulator was melted and quenched between the faces by the learned potential PET-MAD, with every mass set to 25 u, under restraints that keep the channel whole, its back bonds free of anions, the anions apart and the film unpolarised. Then r²SCAN relaxed it for up to about eight steps at one k-point, with the channel's inner planes held, and lined up the two sides by the potentials at their atoms. The insulator's edges are medians over 6 cells of the glass alone, which PET-MAD quenched and r²SCAN relaxed. They are from PBE0 with 1/ε∞ of exact exchange, in one snapshot of PET-MAD's zero-point and 300 K vibrations. The channel's edges are HSE06's at r²SCAN's lattice, with the valence edge raised as spin–orbit coupling raises r²SCAN's. The code is our DFT code, but for the channel's lattice and spin–orbit shift and the glass's ε∞, which are VASP's.", "check_against_measurements": {"summary": "This method failed its check, against internal photoemission from one group on 12 channels and photoemission from seven groups on silicon. Between channels, a change in the insulator's conduction edge over the channel's valence edge was 0.68 eV off (root mean square), where 0.5 was allowed and predicting no change gives 0.70. A change of insulator was 0.69 eV off for electrons, against 0.64, and 0.87 for holes, against 0.92. Without silica, both were about twice as far off as predicting no change. Against internal photoemission, the conduction edges of insulators other than silica lay 0.5 eV too low on silicon, on average, and 0.5 eV too high on germanium. Barriers for holes were 0.7 eV too high on average, and Al₂O₃'s and HfO₂'s on silicon 0.9 to 2.3 eV too high. Nine of the alloy channels weren't compared, SiGe among them. The channel's gap, which the barrier for electrons subtracts, is unchecked, as are the density, the permittivity and the bonds.", "properties": {}}, "caveats": ["The potential feels no long-range field, and it sets where the ions near the interface end up, and so the interface's dipole. Melting eight pairs again in r²SCAN moved their mean barriers by up to 0.7 eV, and the standard errors leave that out.", "A stack has a gap if r²SCAN gives it over 0.3 eV at its one k-point. The others are averaged in, and the mean is unsound if they are the majority.", "By our own rule, a cell is partly crystallised if its cations' strongest Bragg peak is over half a perfect crystal's. Glassy ones have 0.15 to 0.4 of it, and some lie between.", "The hybrid's gaps of these glasses can miss those of real films by about 2 eV either way. Silica's is 9.9 eV against a measured 8.9 (Afanas'ev and Stesmans, 2000)."], "this_stack": {"electron_barrier_ev": 2.534, "hole_barrier_ev": 2.426, "r2scan_gap_at_one_k_point_ev": 1.223}, "mean_of_all_stacks": {"electron_barrier_ev": 2.177, "hole_barrier_ev": 2.783, "percent_with_a_gap": 90.0}, "partly_crystallised": false, "strongest_bragg_peak_of_the_cations": 0.221, "mean_atom_of_the_channel_faces": {"bonds_to_insulator_anions": 2.0, "bonds_to_insulator_cations": 0.0, "bonds_along_the_face": 0.0, "share_with_under_four_bonds": 0.0}, "largest_force_left_ev_angstrom": 0.329, "quench_ps": 13.8, "structure_from_learned_potential": {"lattice_angstrom": [[11.229, 0.0, 0.0], [0.0, 11.229, 0.0], [0.0, 0.0, 31.432]], "sites_fractional": [["Ge", 0.0251, 0.011, 0.4504], ["Ge", 0.2349, 0.2308, 0.4461], ["Ge", 0.026, 0.5081, 0.452], ["Ge", 0.2403, 0.7341, 0.4399], ["Ge", 0.5191, 0.0277, 0.4446], ["Ge", 0.7257, 0.2459, 0.4444], ["Ge", 0.529, 0.5082, 0.4395], ["Ge", 0.738, 0.7323, 0.4485], ["Ge", 0.3715, 0.1222, 0.3994], ["Ge", 0.3785, 0.6178, 0.3986], ["Ge", 0.8724, 0.1178, 0.4068], ["Ge", 0.8789, 0.6171, 0.4054], ["Si", 0.1287, 0.3756, 0.4029], ["Si", 0.1253, 0.8777, 0.4006], ["Si", 0.6341, 0.3759, 0.3939], ["Si", 0.6338, 0.88, 0.4041], ["Si", 0.2482, 0.9973, 0.3568], ["Si", 0.2485, 0.4951, 0.3572], ["Si", 0.7521, 0.9992, 0.3588], ["Si", 0.7571, 0.5037, 0.3563], ["Ge", 0.9977, 0.2501, 0.3605], ["Ge", 0.9983, 0.7497, 0.3591], ["Ge", 0.4979, 0.2511, 0.3562], ["Ge", 0.5047, 0.7563, 0.3588], ["Ge", 0.1264, 0.1236, 0.3126], ["Ge", 0.3736, 0.3764, 0.3126], ["Ge", 0.1264, 0.6236, 0.3126], ["Ge", 0.3736, 0.8764, 0.3126], ["Ge", 0.6264, 0.1236, 0.3126], ["Ge", 0.8736, 0.3764, 0.3126], ["Ge", 0.6264, 0.6236, 0.3126], ["Ge", 0.8736, 0.8764, 0.3126], ["Ge", 0.0014, 0.9986, 0.2669], ["Ge", 0.2486, 0.2514, 0.2669], ["Ge", 0.0014, 0.4986, 0.2669], ["Ge", 0.2486, 0.7514, 0.2669], ["Ge", 0.5014, 0.9986, 0.2669], ["Ge", 0.7486, 0.2514, 0.2669], ["Ge", 0.5014, 0.4986, 0.2669], ["Ge", 0.7486, 0.7514, 0.2669], ["Ge", 0.3736, 0.1236, 0.2223], ["Ge", 0.3736, 0.6236, 0.2223], ["Ge", 0.8736, 0.1236, 0.2223], ["Ge", 0.8736, 0.6236, 0.2223], ["Si", 0.1264, 0.3764, 0.2223], ["Si", 0.1264, 0.8764, 0.2223], ["Si", 0.6264, 0.3764, 0.2223], ["Si", 0.6264, 0.8764, 0.2223], ["Si", 0.2486, 0.9986, 0.1786], ["Si", 0.2486, 0.4986, 0.1786], ["Si", 0.7486, 0.9986, 0.1786], ["Si", 0.7486, 0.4986, 0.1786], ["Ge", 0.0014, 0.2514, 0.1786], ["Ge", 0.0014, 0.7514, 0.1786], ["Ge", 0.5014, 0.2514, 0.1786], ["Ge", 0.5014, 0.7514, 0.1786], ["Ge", 0.1264, 0.1236, 0.134], ["Ge", 0.3736, 0.3764, 0.134], ["Ge", 0.1264, 0.6236, 0.134], ["Ge", 0.3736, 0.8764, 0.134], ["Ge", 0.6264, 0.1236, 0.134], ["Ge", 0.8736, 0.3764, 0.134], ["Ge", 0.6264, 0.6236, 0.134], ["Ge", 0.8736, 0.8764, 0.134], ["Ge", 0.0007, 0.0004, 0.0848], ["Ge", 0.2471, 0.256, 0.0885], ["Ge", 0.9953, 0.5052, 0.0894], ["Ge", 0.2453, 0.753, 0.0886], ["Ge", 0.5069, 0.9991, 0.0905], ["Ge", 0.7498, 0.2551, 0.0845], ["Ge", 0.5051, 0.5, 0.0852], ["Ge", 0.7514, 0.7532, 0.0846], ["Ge", 0.3851, 0.1305, 0.0491], ["Ge", 0.3659, 0.6232, 0.0445], ["Ge", 0.8755, 0.1264, 0.0375], ["Ge", 0.8803, 0.6254, 0.0391], ["Si", 0.1268, 0.3918, 0.0471], ["Si", 0.1332, 0.8801, 0.0409], ["Si", 0.6411, 0.3933, 0.0365], ["Si", 0.6331, 0.893, 0.0422], ["Si", 0.2838, 0.9935, 0.0057], ["Si", 0.2307, 0.5163, 0.9983], ["Si", 0.7279, 0.0304, 0.9914], ["Si", 0.79, 0.4926, 0.9866], ["Ge", 0.9969, 0.2833, 0.0003], ["Ge", 0.0303, 0.7333, 0.9953], ["Ge", 0.5197, 0.2438, 0.0012], ["Ge", 0.4814, 0.7758, 0.0087], ["Sc", 0.2572, 0.2126, 0.7535], ["Sc", 0.7585, 0.1107, 0.803], ["O", 0.438, 0.9555, 0.822], ["O", 0.8248, 0.9846, 0.5648], ["Sc", 0.9488, 0.2615, 0.757], ["Sc", 0.1927, 0.6577, 0.5304], ["O", 0.0415, 0.5663, 0.9017], ["O", 0.971, 0.4455, 0.7593], ["O", 0.0055, 0.2744, 0.6936], ["Sc", 0.3489, 0.4225, 0.6057], ["O", 0.3293, 0.2423, 0.811], ["O", 0.3859, 0.9637, 0.5816], ["O", 0.2406, 0.5627, 0.7322], ["O", 0.918, 0.3695, 0.8577], ["O", 0.1873, 0.7544, 0.8364], ["O", 0.2396, 0.0307, 0.645], ["Sc", 0.4191, 0.4306, 0.7045], ["Sc", 0.8437, 0.9541, 0.7241], ["Sc", 0.1091, 0.4419, 0.7163], ["O", 0.1271, 0.1259, 0.4631], ["O", 0.9861, 0.2408, 0.5388], ["O", 0.4749, 0.2484, 0.5694], ["O", 0.7324, 0.5133, 0.5601], ["Sc", 0.8992, 0.0361, 0.9003], ["Sc", 0.9611, 0.8399, 0.6444], ["O", 0.4595, 0.9918, 0.493], ["Sc", 0.6573, 0.9274, 0.8843], ["Sc", 0.1161, 0.9168, 0.8621], ["O", 0.8891, 0.3873, 0.9748], ["O", 0.2975, 0.2776, 0.4952], ["O", 0.2586, 0.0784, 0.9649], ["O", 0.5334, 0.7363, 0.5495], ["O", 0.4159, 0.7193, 0.7962], ["Sc", 0.2517, 0.6678, 0.7822], ["Sc", 0.5508, 0.7361, 0.6915], ["O", 0.7622, 0.5567, 0.9415], ["O", 0.2606, 0.3347, 0.7104], ["O", 0.6408, 0.145, 0.9784], ["O", 0.6218, 0.7795, 0.749], ["O", 0.5813, 0.1466, 0.7973], ["O", 0.5014, 0.8442, 0.8988], ["Sc", 0.4421, 0.6785, 0.6057], ["Sc", 0.3758, 0.9914, 0.921], ["Sc", 0.6159, 0.3004, 0.6194], ["Sc", 0.025, 0.3913, 0.9031], ["O", 0.882, 0.6396, 0.838], ["O", 0.5153, 0.5817, 0.7169], ["O", 0.93, 0.8868, 0.8662], ["O", 0.9539, 0.1362, 0.6258], ["Sc", 0.8492, 0.3641, 0.5409], ["O", 0.7965, 0.7694, 0.4974], ["O", 0.1413, 0.621, 0.4638], ["Sc", 0.2345, 0.6686, 0.68], ["Sc", 0.0912, 0.9408, 0.7569], ["O", 0.344, 0.5615, 0.6465], ["O", 0.6867, 0.5056, 0.7975], ["Sc", 0.748, 0.5752, 0.6201], ["Sc", 0.5876, 0.5762, 0.5315], ["O", 0.4653, 0.3552, 0.6492], ["O", 0.7154, 0.7537, 0.887], ["O", 0.0224, 0.9115, 0.5922], ["Sc", 0.0473, 0.5947, 0.6076], ["O", 0.4625, 0.2638, 0.9488], ["O", 0.7708, 0.9772, 0.946], ["O", 0.0749, 0.2622, 0.9519], ["O", 0.9295, 0.8418, 0.766], ["O", 0.3849, 0.8993, 0.9846], ["Sc", 0.4161, 0.8602, 0.5328], ["Sc", 0.3128, 0.9399, 0.6974], ["O", 0.1966, 0.0674, 0.7251], ["O", 0.457, 0.0109, 0.7237], ["O", 0.2622, 0.883, 0.8965], ["O", 0.0927, 0.5409, 0.6661], ["Sc", 0.4725, 0.2707, 0.5088], ["O", 0.4693, 0.5212, 0.5745], ["O", 0.2971, 0.7748, 0.4896], ["Sc", 0.1155, 0.3552, 0.553], ["O", 0.1487, 0.6271, 0.9811], ["O", 0.783, 0.2842, 0.786], ["O", 0.6232, 0.6231, 0.4639], ["O", 0.8912, 0.6813, 0.6232], ["O", 0.5896, 0.1689, 0.4635], ["O", 0.0387, 0.7039, 0.5503], ["O", 0.9136, 0.0827, 0.7651], ["Sc", 0.7835, 0.0638, 0.6176], ["O", 0.2958, 0.7518, 0.5721], ["O", 0.39, 0.7912, 0.6684], ["Sc", 0.8407, 0.8009, 0.8189], ["Sc", 0.1636, 0.1817, 0.8434], ["Sc", 0.3193, 0.1274, 0.5899], ["Sc", 0.8984, 0.3166, 0.6365], ["Sc", 0.5998, 0.3397, 0.7918], ["O", 0.1086, 0.2474, 0.7849], ["O", 0.9659, 0.7732, 0.947], ["O", 0.5028, 0.4424, 0.4903], ["O", 0.2306, 0.5266, 0.8258], ["O", 0.6085, 0.6762, 0.6364], ["O", 0.4559, 0.4599, 0.7915], ["O", 0.5271, 0.3012, 0.7326], ["O", 0.757, 0.326, 0.4897], ["Sc", 0.8626, 0.4739, 0.8103], ["Sc", 0.5593, 0.6755, 0.9101], ["O", 0.7494, 0.4154, 0.6482], ["O", 0.0566, 0.0866, 0.884], ["O", 0.1942, 0.3375, 0.8816], ["O", 0.1307, 0.7647, 0.6409], ["O", 0.1956, 0.515, 0.5684], ["Sc", 0.0037, 0.075, 0.5587], ["Sc", 0.2023, 0.6147, 0.8781], ["O", 0.6931, 0.0337, 0.7415], ["O", 0.2279, 0.2868, 0.596], ["O", 0.775, 0.2538, 0.5889], ["O", 0.159, 0.0086, 0.8119], ["Sc", 0.4461, 0.1283, 0.839], ["Sc", 0.2066, 0.8959, 0.5982], ["Sc", 0.5611, 0.9339, 0.7753], ["O", 0.8032, 0.9276, 0.661], ["O", 0.3934, 0.6298, 0.8833], ["Sc", 0.5538, 0.6117, 0.7771], ["O", 0.9912, 0.9576, 0.5015], ["O", 0.2151, 0.8165, 0.7352], ["O", 0.2738, 0.4275, 0.9618], ["O", 0.1799, 0.057, 0.5618], ["Sc", 0.6087, 0.2193, 0.9064], ["O", 0.5287, 0.3057, 0.8595], ["O", 0.5348, 0.0689, 0.8954], ["Sc", 0.9091, 0.8356, 0.5399], ["Sc", 0.8791, 0.6675, 0.904], ["Sc", 0.5771, 0.1422, 0.7119], ["O", 0.0012, 0.4541, 0.503], ["Sc", 0.3765, 0.8053, 0.8517], ["O", 0.6429, 0.1512, 0.6524], ["Sc", 0.2613, 0.2558, 0.9353], ["Sc", 0.3582, 0.4081, 0.8386], ["O", 0.3094, 0.1332, 0.8859], ["O", 0.7622, 0.1165, 0.8729], ["Sc", 0.0868, 0.1102, 0.6711], ["O", 0.5489, 0.6894, 0.9699], ["O", 0.7014, 0.9262, 0.8208], ["O", 0.972, 0.4261, 0.5934], ["O", 0.0132, 0.96, 0.6941]]}, "structure_after_r2scan": {"lattice_angstrom": [[11.229, 0.0, 0.0], [0.0, 11.229, 0.0], [0.0, 0.0, 31.432]], "sites_fractional": [["Ge", 0.0242, 0.0089, 0.4496], ["Ge", 0.2406, 0.2189, 0.4449], ["Ge", 0.0193, 0.4987, 0.4501], ["Ge", 0.2318, 0.7263, 0.4398], ["Ge", 0.5128, 0.0104, 0.4412], ["Ge", 0.715, 0.2369, 0.4456], ["Ge", 0.5217, 0.5055, 0.4391], ["Ge", 0.7302, 0.7237, 0.4471], ["Ge", 0.3696, 0.1115, 0.3971], ["Ge", 0.3738, 0.6158, 0.3986], ["Ge", 0.8702, 0.1166, 0.4079], ["Ge", 0.8733, 0.6108, 0.4049], ["Si", 0.1317, 0.3693, 0.4037], ["Si", 0.1219, 0.8729, 0.4006], ["Si", 0.6301, 0.3719, 0.3951], ["Si", 0.6336, 0.873, 0.4021], ["Si", 0.2436, 0.9917, 0.3553], ["Si", 0.2463, 0.4925, 0.3567], ["Si", 0.7517, 0.9981, 0.3583], ["Si", 0.7527, 0.4987, 0.3558], ["Ge", 0.9973, 0.2486, 0.3606], ["Ge", 0.9945, 0.7457, 0.3586], ["Ge", 0.4956, 0.2475, 0.3558], ["Ge", 0.5018, 0.7525, 0.3579], ["Ge", 0.1264, 0.1236, 0.3126], ["Ge", 0.3736, 0.3764, 0.3126], ["Ge", 0.1264, 0.6236, 0.3126], ["Ge", 0.3736, 0.8764, 0.3126], ["Ge", 0.6264, 0.1236, 0.3126], ["Ge", 0.8736, 0.3764, 0.3126], ["Ge", 0.6264, 0.6236, 0.3126], ["Ge", 0.8736, 0.8764, 0.3126], ["Ge", 0.0014, 0.9986, 0.2669], ["Ge", 0.2486, 0.2514, 0.2669], ["Ge", 0.0014, 0.4986, 0.2669], ["Ge", 0.2486, 0.7514, 0.2669], ["Ge", 0.5014, 0.9986, 0.2669], ["Ge", 0.7486, 0.2514, 0.2669], ["Ge", 0.5014, 0.4986, 0.2669], ["Ge", 0.7486, 0.7514, 0.2669], ["Ge", 0.3736, 0.1236, 0.2223], ["Ge", 0.3736, 0.6236, 0.2223], ["Ge", 0.8736, 0.1236, 0.2223], ["Ge", 0.8736, 0.6236, 0.2223], ["Si", 0.1264, 0.3764, 0.2223], ["Si", 0.1264, 0.8764, 0.2223], ["Si", 0.6264, 0.3764, 0.2223], ["Si", 0.6264, 0.8764, 0.2223], ["Si", 0.2486, 0.9986, 0.1786], ["Si", 0.2486, 0.4986, 0.1786], ["Si", 0.7486, 0.9986, 0.1786], ["Si", 0.7486, 0.4986, 0.1786], ["Ge", 0.0014, 0.2514, 0.1786], ["Ge", 0.0014, 0.7514, 0.1786], ["Ge", 0.5014, 0.2514, 0.1786], ["Ge", 0.5014, 0.7514, 0.1786], ["Ge", 0.1264, 0.1236, 0.134], ["Ge", 0.3736, 0.3764, 0.134], ["Ge", 0.1264, 0.6236, 0.134], ["Ge", 0.3736, 0.8764, 0.134], ["Ge", 0.6264, 0.1236, 0.134], ["Ge", 0.8736, 0.3764, 0.134], ["Ge", 0.6264, 0.6236, 0.134], ["Ge", 0.8736, 0.8764, 0.134], ["Ge", 0.9991, 0.001, 0.0866], ["Ge", 0.2452, 0.2574, 0.089], ["Ge", 0.9946, 0.5075, 0.0885], ["Ge", 0.2437, 0.7495, 0.0885], ["Ge", 0.504, 0.0002, 0.0923], ["Ge", 0.7454, 0.2583, 0.0866], ["Ge", 0.5018, 0.4997, 0.0857], ["Ge", 0.7508, 0.7529, 0.0856], ["Ge", 0.3769, 0.1247, 0.0504], ["Ge", 0.3605, 0.6166, 0.0431], ["Ge", 0.8696, 0.1287, 0.0423], ["Ge", 0.8742, 0.6258, 0.0373], ["Si", 0.1251, 0.3905, 0.0459], ["Si", 0.1254, 0.8764, 0.0422], ["Si", 0.6345, 0.3894, 0.0365], ["Si", 0.6303, 0.8932, 0.0454], ["Si", 0.2798, 0.982, 0.0086], ["Si", 0.2198, 0.5163, 0.9948], ["Si", 0.7273, 0.0314, 0.9976], ["Si", 0.7834, 0.4865, 0.987], ["Ge", 0.9887, 0.2781, 0.0044], ["Ge", 0.0219, 0.7388, 0.9934], ["Ge", 0.5125, 0.2345, 0.004], ["Ge", 0.4858, 0.7691, 0.0133], ["Sc", 0.2273, 0.1862, 0.7565], ["Sc", 0.7583, 0.0675, 0.805], ["O", 0.4666, 0.9072, 0.8302], ["O", 0.8135, 0.9733, 0.561], ["Sc", 0.9352, 0.2287, 0.7576], ["Sc", 0.1773, 0.6458, 0.5301], ["O", 0.0331, 0.5383, 0.9049], ["O", 0.9539, 0.4095, 0.7637], ["O", 0.9915, 0.251, 0.6945], ["Sc", 0.3276, 0.4115, 0.6069], ["O", 0.3168, 0.1885, 0.8108], ["O", 0.3734, 0.9528, 0.5799], ["O", 0.1905, 0.5587, 0.7402], ["O", 0.8767, 0.3453, 0.8682], ["O", 0.1961, 0.6987, 0.8474], ["O", 0.2247, 0.0176, 0.6425], ["Sc", 0.4132, 0.3867, 0.7087], ["Sc", 0.8319, 0.9269, 0.7214], ["Sc", 0.0861, 0.4256, 0.7187], ["O", 0.1241, 0.1248, 0.4633], ["O", 0.9647, 0.2295, 0.5375], ["O", 0.4724, 0.231, 0.568], ["O", 0.7134, 0.496, 0.5614], ["Sc", 0.8956, 0.9468, 0.906], ["Sc", 0.9455, 0.8223, 0.642], ["O", 0.4612, 0.9603, 0.4889], ["Sc", 0.6328, 0.9018, 0.8719], ["Sc", 0.1176, 0.8623, 0.8624], ["O", 0.885, 0.3822, 0.9763], ["O", 0.3202, 0.2503, 0.4917], ["O", 0.2521, 0.0586, 0.9663], ["O", 0.5185, 0.7217, 0.5517], ["O", 0.4081, 0.6706, 0.8039], ["Sc", 0.2493, 0.5976, 0.7972], ["Sc", 0.5228, 0.7012, 0.6918], ["O", 0.7511, 0.5473, 0.9418], ["O", 0.2442, 0.3232, 0.7192], ["O", 0.6336, 0.1375, 0.9802], ["O", 0.5981, 0.7408, 0.748], ["O", 0.5803, 0.1081, 0.8037], ["O", 0.5001, 0.8218, 0.9078], ["Sc", 0.4202, 0.6637, 0.6064], ["Sc", 0.3761, 0.9629, 0.9248], ["Sc", 0.5945, 0.2801, 0.6179], ["Sc", 0.0029, 0.3626, 0.907], ["O", 0.8584, 0.5985, 0.8364], ["O", 0.4876, 0.5468, 0.7178], ["O", 0.9411, 0.8104, 0.8622], ["O", 0.9363, 0.1213, 0.6243], ["Sc", 0.8258, 0.3492, 0.5423], ["O", 0.7884, 0.7599, 0.4958], ["O", 0.1299, 0.6142, 0.4632], ["Sc", 0.2103, 0.6544, 0.6843], ["Sc", 0.079, 0.9139, 0.754], ["O", 0.3204, 0.5494, 0.6467], ["O", 0.6658, 0.463, 0.7983], ["Sc", 0.732, 0.556, 0.6215], ["Sc", 0.5703, 0.5639, 0.5326], ["O", 0.4415, 0.328, 0.6495], ["O", 0.718, 0.7479, 0.8891], ["O", 0.0077, 0.8996, 0.591], ["Sc", 0.0341, 0.5817, 0.609], ["O", 0.4462, 0.2523, 0.952], ["O", 0.7917, 0.9721, 0.9584], ["O", 0.0671, 0.2433, 0.9575], ["O", 0.9218, 0.8063, 0.7595], ["O", 0.382, 0.8871, 0.9892], ["Sc", 0.4054, 0.8454, 0.5323], ["Sc", 0.2988, 0.9229, 0.6943], ["O", 0.1777, 0.0491, 0.7232], ["O", 0.4442, 0.9805, 0.7249], ["O", 0.2656, 0.8588, 0.898], ["O", 0.0746, 0.5199, 0.6671], ["Sc", 0.4911, 0.2649, 0.508], ["O", 0.4502, 0.5043, 0.575], ["O", 0.2835, 0.7638, 0.4902], ["Sc", 0.0906, 0.347, 0.5539], ["O", 0.1432, 0.6345, 0.981], ["O", 0.7758, 0.247, 0.7902], ["O", 0.614, 0.6192, 0.4641], ["O", 0.8752, 0.6614, 0.6244], ["O", 0.5817, 0.1502, 0.4597], ["O", 0.0239, 0.6925, 0.5501], ["O", 0.9044, 0.0473, 0.7642], ["Sc", 0.7666, 0.0451, 0.6146], ["O", 0.2805, 0.7402, 0.5713], ["O", 0.3741, 0.7729, 0.666], ["Sc", 0.8399, 0.7603, 0.8125], ["Sc", 0.1447, 0.1282, 0.8476], ["Sc", 0.3062, 0.1155, 0.5851], ["Sc", 0.88, 0.2991, 0.637], ["Sc", 0.5938, 0.2957, 0.7914], ["O", 0.0846, 0.2068, 0.7918], ["O", 0.966, 0.7789, 0.9431], ["O", 0.487, 0.4417, 0.4892], ["O", 0.2356, 0.473, 0.8428], ["O", 0.5889, 0.6504, 0.6375], ["O", 0.4319, 0.4157, 0.7872], ["O", 0.5306, 0.2619, 0.7319], ["O", 0.7089, 0.3067, 0.4956], ["Sc", 0.8394, 0.4301, 0.8139], ["Sc", 0.5763, 0.6612, 0.9191], ["O", 0.731, 0.3949, 0.6492], ["O", 0.0452, 0.022, 0.8872], ["O", 0.1591, 0.2842, 0.8835], ["O", 0.1133, 0.7437, 0.6394], ["O", 0.1758, 0.5031, 0.5685], ["Sc", 0.9884, 0.0638, 0.5574], ["Sc", 0.2154, 0.5636, 0.8955], ["O", 0.6803, 0.0078, 0.7389], ["O", 0.2121, 0.2737, 0.5924], ["O", 0.7581, 0.239, 0.5889], ["O", 0.1526, 0.9609, 0.8122], ["Sc", 0.4383, 0.085, 0.8405], ["Sc", 0.1913, 0.8834, 0.5965], ["Sc", 0.5558, 0.9003, 0.7724], ["O", 0.788, 0.9108, 0.658], ["O", 0.4063, 0.6081, 0.8955], ["Sc", 0.5382, 0.5732, 0.7773], ["O", 0.9855, 0.9499, 0.4994], ["O", 0.2007, 0.8066, 0.7275], ["O", 0.2498, 0.4435, 0.9517], ["O", 0.165, 0.0414, 0.5597], ["Sc", 0.5819, 0.2049, 0.9116], ["O", 0.5113, 0.2747, 0.8599], ["O", 0.5303, 0.0494, 0.8979], ["Sc", 0.9012, 0.8264, 0.5373], ["Sc", 0.8844, 0.6485, 0.898], ["Sc", 0.5645, 0.1046, 0.7067], ["O", 0.9862, 0.44, 0.5], ["Sc", 0.3789, 0.7598, 0.8606], ["O", 0.6232, 0.1258, 0.6477], ["Sc", 0.2436, 0.2244, 0.9351], ["Sc", 0.3548, 0.3485, 0.8371], ["O", 0.3042, 0.1047, 0.8883], ["O", 0.7703, 0.0293, 0.8702], ["Sc", 0.0699, 0.0905, 0.669], ["O", 0.5685, 0.6797, 0.9794], ["O", 0.7042, 0.8812, 0.8109], ["O", 0.952, 0.4108, 0.5935], ["O", 0.9964, 0.9405, 0.6912]]}, "definitions": "The barrier for holes is the channel's valence edge less the insulator's, and that for electrons is the insulator's conduction edge less the channel's. By our own rule, the glass's valence edge passes over one filled level for every 20 anions, which in oxides usually puts it 0.2 to 0.7 eV under the highest, and with nitrogen can put it further. Its conduction edge passes over up to as many empty levels that are spread over fewer than ten atoms.", "run_times": ["r²SCAN and HSE06 on the channel's crystal in our DFT code (8 atoms): 227 s on 16 vCPUs (AMD EPYC).", "melt, quench and vibrations of the glass with PET-MAD, 6 runs (105 atoms): 959 to 2,937 s each on 4 vCPUs (AMD EPYC, Intel Xeon).", "r²SCAN relaxation of the glass in our DFT code, 6 runs (105 atoms): 75 to 466 s each on 16 vCPUs (AMD EPYC, Intel Xeon).", "levels of the glass in our DFT code, once with HSE06 and twice with dielectric-dependent PBE0, 6 runs (105 atoms): 253 to 497 s each on 16 vCPUs (AMD EPYC).", "melt and quench of the insulator on the channel with PET-MAD, 10 runs (229 atoms): 1,100 to 5,242 s each on 16 vCPUs (AMD EPYC).", "r²SCAN relaxation of the stack in our DFT code, 10 runs (229 atoms): 213 to 710 s each on 16 vCPUs (AMD EPYC, Intel Xeon)."]}